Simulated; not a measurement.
{"property": "capture of carriers at a defect's level", "host": "wurtzite AlN", "formula": "AlN", "space_group": "P6_3mc", "defect": "Si on a site of Al next to Si on a site of Al", "symbol": "Si_Al–Si_Al", "level": "(+1/0)", "method": "Every value is calculated by DFT, and not measured, in our plane-wave PAW DFT code. Each is under its method's name: the screened hybrid HSE06; DD-r²SCAN, which is r²SCAN with a share of 1/ε∞ = 0.236 of unscreened exact exchange; the middle-range hybrid HISS; or plain r²SCAN, whose gap is too narrow. The cell has 160 sites, on r²SCAN's lattice, with one mean-value k-point and smooth cutoffs centred on 480 eV (HSE06 and HISS) and 510 eV (DD-r²SCAN and r²SCAN). Each charge's start came from a search of many sites, shapes and spins in r²SCAN and HSE06, on an earlier build. HSE06 relaxed those starts. To find two states that a downhill path joins, one charge's structure is then given the other charge and relaxed. Each method relaxed both states at those spins, and followed each along the line through the minima, with closed shells kept unpolarised. Lower electronic states were searched for at both minima's structures, and not at the other points. The points take a looser SCF tolerance than the default, which moved a test's energy by under 0.2 meV. Where the carrier leaves its orbital on the defect, the difference of the two curves is extended as a straight line. Levels have Kumagai and Oba's correction (Phys. Rev. B 89, 195205), and count from that method's own band edges. The ions beyond the cell are added, as a second vibration that a point charge displaces, to the relaxation energies, Huang–Rhys factors, light, barriers and cross-sections. Cross-sections follow Alkauskas, Yan and Van de Walle (Phys. Rev. B 90, 075202), on each method's anharmonic curves. All take HSE06's electron–phonon coupling with the bands within 26 meV of the edge, uncorrected for the cell's charge, and a point charge's Sommerfeld factor at HSE06's harmonic mean mass. That analysis is by our own code. There is no spin–orbit coupling, dispersion term, vibrational entropy or narrowing of the gap by vibrations.", "lab_check": {"result": "This kind missed most of the marks that were set before it was compared with measurements. Only its levels passed. The figures are HSE06's, mostly for Si, Ge and GaN, and no gate oxide or silicon nitride was checked.", "levels": "Passed in HSE06 and DD-r²SCAN, and missed in the other two. 55 of 57 were found, and missed by 0.13 eV on average (10% of the gap), and by up to 0.67. DD-r²SCAN's missed by 0.13, HISS's by 0.18 and r²SCAN's by 0.28. Differences within a host missed by 0.14 eV, which is 90% of their mean size, though those over 0.2 eV had the right sign in 93% of pairs. The only three in oxides (Ga₂O₃ and ZnO) were all about 0.4 eV too shallow (34 to 71% of their depth). HSE06's gaps of GaN and AlN are 8% too narrow, and the other hybrids' 5 to 16% too wide. Oxides' gaps may be further off.", "relaxation_energies": "Missed. 20 were too large by 0.17 eV on average (53% of the measured mean), as an offset and not a factor, and the other hybrids' were larger still. In GaN about 0.07 eV of that comes from how the measured ones are defined. Changes within a host were good to 28%, and those over 0.1 eV had the right sign in 96% of pairs. Ten phonon energies were 37% too low, largely as they leave out the ions beyond the cell.", "light": "Missed. All 16 energies were too low, by 0.45 eV on average (17%; DD-r²SCAN's missed by 12% and HISS's by 11%) and by up to 1.3 in ZnO, though changes over 0.2 eV within a host all had the right sign. Ten widths in GaN were within 11% on average, but their order was unreliable.", "cross_sections": "Missed badly. 30 of 44 got a value. The 16 that release under three times their relaxation energy were off by a median factor of 10, and by up to 10⁵. The other 14 were off by a median factor of about 6,000, and by up to 10¹⁰ or more, nearly all too low, as were all 7 at attractive centres.", "barriers": "Missed. The cross-sections' own had a value for only 11, which missed by 0.02 eV on average, or as much as their size. Of the 16 classical barriers on the curves, 8 were under 0.1 eV, and the rest were 0.12 to 2.3 eV. So a high barrier or a small cross-section here doesn't show that the real capture is slow."}, "known_error": "A random sample, of 69 levels of 25 defects, was repeated in HSE06 in a cell about twice as large, at one k-point. In gaps over 2 eV the levels moved by 0.3% of the gap on average, the relaxation energies by 1.5% of their mean and the barriers by 5% of theirs. In narrower gaps those were 1.3%, 7% and 27%, the last mostly in a few cases. Cross-sections typically moved under twofold, but at worst by over 10⁵ (in Ge). By the later, fuller set of those repeats, about one in nine distances between the minima, and one in seven Huang–Rhys factors, moved by 10% or more. Searching 26 crossings in all coordinates changed their barriers by about 20% of their mean, and lowered 5 by over 0.1 eV. In a small cell, VASP's HSE06 repeated 172 sums of the two relaxation energies to 0.3% of their mean in the wider gaps, and to 0.5% in the narrower. In one more it ended in another electronic state, and was 55% higher. A barrier that rests on an extended curve is rough. Searching 61 defects again, with three times the random moves, found a lower state at 7 of their 183 stable charges (4%).", "definitions": "Q is the mass-weighted distance along the straight line from the higher charge's minimum (x = 0) to the lower's (x = 1). A charge's relaxation energy is its energy at the other's structure above its own minimum. Its phonon energy is from the cell's curvature along Q about that minimum, and its Huang–Rhys factor counts the phonons in its relaxation. A barrier on the curves is the least classical energy at which the two states meet, with the carrier at its band's edge. Tunnelling or a crossing off the line can make a real activation energy far lower, and a repulsive centre's field adds to it. Marcus's is (released − λ)²/4λ, for the mean relaxation energy λ, where the two are within twofold. A capture is inverted if it releases more than the final charge's relaxation energy. Light's energies are vertical ones, between the level and that band's edge. They're given where they lie in the gap and both charges keep the carrier on the defect, and don't show that it glows. A width is at half height, for a Gaussian. It takes one vibration along the line for all those in the cell, and so is narrower than they would give wherever soft and stiff ones both take part. A cross-section is for direct capture by many phonons alone, into one final structure, and is the coefficient over √(3kT/m), with the density-of-states mass. It leaves out capture through excited or hydrogen-like states, other vibrations, Auger capture and light, so a real one can be far larger. The carrier is taken to be in its band, though many oxides trap holes by themselves. A host's atom between the sites, with an empty site beside it, has sometimes just swung aside by about 1 Å, with its bonds whole. A small v is a vacancy.", "notes_with_values_in_HSE06_unless_they_name_another_method": ["Some of these results are doubtful; see the notes after them."], "band_gap_eV": {"HSE06": 5.59, "DD-r²SCAN": 6.65, "HISS": 6.62, "r²SCAN": 4.91}, "level_above_valence_band_eV": {"HSE06": 4.9, "DD-r²SCAN": 5.56, "HISS": 5.53, "r²SCAN": 4.39}, "distance_between_the_minima_u½Å": {"HSE06": 1.78, "DD-r²SCAN": 1.88, "HISS": 2.0, "r²SCAN": 1.81}, "longest_move_of_an_atom_Å": {"HSE06": 0.25, "DD-r²SCAN": 0.28, "HISS": 0.31, "r²SCAN": 0.26}, "part_of_each_relaxation_energy_from_ions_beyond_the_cell_eV": 0.2, "states": [{"charge": 1, "net_spin_μB": 1, "structure_in_HSE06": "One Si lies on a 4-fold site of Al, with 4 N at 1.77 to 1.79 Å. One Si lies on a 4-fold site of Al, with 4 N at 1.80 to 1.89 Å. Those two atoms are 3.16 Å apart.", "relaxation_energy_eV": {"HSE06": 1.53, "DD-r²SCAN": 1.67, "HISS": 1.78, "r²SCAN": 1.53}, "phonon_energy_meV": {"HSE06": 58, "DD-r²SCAN": 60, "HISS": 61, "r²SCAN": 57}, "Huang_Rhys_factor": {"HSE06": 25.0, "DD-r²SCAN": 26.0, "HISS": 28.0, "r²SCAN": 25.0}}, {"charge": 0, "net_spin_μB": 0, "structure_in_HSE06": "One Si lies 0.44 Å from a 4-fold site of Al, with 4 N at 1.82 to 2.17 Å and 2 Al at 2.56 Å. Those two atoms are 3.28 Å apart.", "relaxation_is_a_rough_one_from_an_extended_curve_in": "r²SCAN", "relaxation_energy_eV": {"HSE06": 1.14, "DD-r²SCAN": 1.27, "HISS": 1.36, "r²SCAN": 1.14}, "phonon_energy_meV": {"HSE06": 60, "DD-r²SCAN": 59, "HISS": 57, "r²SCAN": 58}, "Huang_Rhys_factor": {"HSE06": 17.0, "DD-r²SCAN": 20.0, "HISS": 22.0, "r²SCAN": 18.0}}], "electron_capture": {"reaction": "Si_Al–Si_Al(+1) + e⁻ → Si_Al–Si_Al(0)", "centre": "attractive", "energy_released_eV": {"HSE06": 0.69, "DD-r²SCAN": 1.09, "HISS": 1.08, "r²SCAN": 0.51}, "barrier_on_the_curves_eV": {"HSE06": 0.07, "DD-r²SCAN": 0.01, "HISS": 0.02}, "Marcus's_barrier_eV": {"HSE06": 0.08, "DD-r²SCAN": 0.03, "HISS": 0.04, "r²SCAN": 0.13}, "absorbed_light_that_frees_the_carrier_eV": {"HSE06": 2.22, "DD-r²SCAN": 2.76, "HISS": 2.87, "r²SCAN": 2.04}, "doubts_on_the_cross_section": "A value over 1.4e-13 cm² passes what s-wave scattering allows at 300 K, so it only shows that the capture is very fast.", "direct_multiphonon_cross_section_at_300_K_cm²": {"HSE06": 2e-13, "DD-r²SCAN": 1.4e-12, "HISS": 1.1e-12, "r²SCAN": 3.9e-14}, "its_range_among_the_hybrids_in_decades": 0.8, "in_HSE06": {"coupling_eV_per_u½Å": 0.21, "coupling_taken_at": "Si_Al–Si_Al(0)", "Sommerfeld_factor_at_300_K": 11.0, "coefficient_at_300_K_cm³_per_s": 4.2e-06, "cross_section_cm²": {"150 K": 3.1e-13, "450 K": 1.7e-13}, "its_activation_energy_near_300_K_eV": -0.01}}, "hole_capture": {"reaction": "Si_Al–Si_Al(0) + h⁺ → Si_Al–Si_Al(+1)", "centre": "neutral", "energy_released_eV": {"HSE06": 4.9, "DD-r²SCAN": 5.56, "HISS": 5.53, "r²SCAN": 4.39}, "barrier_on_the_curves_eV": {"HSE06": "over 2.5", "DD-r²SCAN": "over 2.5", "HISS": "over 2.5"}, "Marcus's_barrier_eV": {"HSE06": 2.39, "DD-r²SCAN": "over 2.5", "HISS": 2.5, "r²SCAN": 1.75}, "emitted_light_eV": {"HSE06": 3.37, "DD-r²SCAN": 3.89, "HISS": 3.75, "r²SCAN": 2.87}, "its_width_at_0_K_eV": {"HSE06": 0.76, "DD-r²SCAN": 0.78, "HISS": 0.79, "r²SCAN": 0.75}, "doubts_on_the_cross_section": "In HSE06 the capture releases over three times its relaxation energy, where one vibration gives far too little, and other routes usually take over.", "direct_multiphonon_cross_section_at_300_K_cm²": {"HSE06": "under 1e-24", "DD-r²SCAN": "under 1e-24", "HISS": "under 1e-24", "r²SCAN": "under 1e-24"}, "in_HSE06": {"coupling_eV_per_u½Å": 0.022, "coupling_taken_at": "Si_Al–Si_Al(0)", "Sommerfeld_factor_at_300_K": 1.0}}, "agreement_between_methods": {"the_level_lies": {"in the gap's upper half": "HSE06, DD-r²SCAN, HISS and r²SCAN"}, "the_lower_barrier_on_the_curves_is": {"the electron's": "HSE06, DD-r²SCAN, HISS and r²SCAN"}, "the_electron's_capture_is": {"not inverted": "HSE06, DD-r²SCAN, HISS and r²SCAN"}, "the_hole's_capture_is": {"inverted": "HSE06, DD-r²SCAN, HISS and r²SCAN"}, "range_of_λ_among_the_hybrids_as_percent_of_its_mean": 16}, "atoms_in_HSE06": {"orbital_that_takes_the_carrier": "By Löwdin's projections at x = 0.5 and one k-point, which can make like atoms differ, it has 28% on Si2 (mostly p), 9% on Al1 (mostly p), 9% on Al2 (mostly p), 8% on N6 (mostly p), 8% on N5 (mostly p) and 6% on N4 (mostly s), and 4% on the half of the atoms that is furthest from the defect.", "bonds_and_near_distances_that_change_most_Å_from_+1_to_0": ["Al2–Si2 2.867 → 2.563", "Al1–Si2 2.863 → 2.564", "N7–Si2 1.885 → 2.165", "Al2–N9 1.943 → 2.025", "N8–Al1 1.939 → 2.021", "N4–Si2 1.873 → 1.922"], "columns": "atom | place at x = 0, in Å from the defect's middle | move to x = 1, in Å | moments at x = 0 and 1, in μB | Bader charges likewise", "nearest_atoms": ["Si1 | 0.87 0.50 1.22 | 0.00 0.00 0.00 | 0.03 0.00 | 3.12 3.12", "Si2 | -0.87 -0.50 -1.22 | -0.21 -0.12 0.07 | 0.25 0.00 | 2.62 1.73", "N1 | 0.84 2.17 0.65 | 0.00 0.01 0.00 | 0.00 0.00 | -2.46 -2.46", "N2 | 2.31 -0.35 0.65 | 0.01 0.00 0.01 | 0.00 0.00 | -2.46 -2.46", "N3 | 0.84 0.49 3.00 | 0.01 0.01 0.01 | 0.01 0.00 | -2.46 -2.46", "N4 | -0.59 -0.34 0.62 | 0.01 0.01 0.06 | 0.06 0.00 | -2.46 -2.45", "N5 | -0.65 -2.15 -1.91 | 0.05 -0.03 -0.06 | 0.08 0.00 | -2.50 -2.47", "N6 | -2.19 0.52 -1.91 | -0.01 0.06 -0.06 | 0.08 0.00 | -2.50 -2.47", "N7 | 0.68 0.39 -1.82 | 0.03 0.01 0.00 | 0.00 0.00 | -2.44 -2.40", "Al1 | -2.26 -3.00 -1.25 | 0.01 0.10 0.04 | 0.09 0.00 | 2.47 2.46", "Al2 | -3.73 -0.46 -1.25 | 0.10 -0.05 0.04 | 0.09 0.00 | 2.47 2.46", "N8 | -2.26 -4.84 -1.85 | 0.00 0.03 0.01 | 0.00 0.00 | -2.47 -2.47", "N9 | -5.33 0.47 -1.85 | 0.02 -0.01 0.01 | 0.00 0.00 | -2.47 -2.47"]}, "curves_in_HSE06": {"columns": "x | Q in u½Å | the cell's energy in eV above its own minimum, of Si_Al–Si_Al(+1) | of Si_Al–Si_Al(0). Brackets mark a point that the curve leaves out, as one charge's electrons are changing their state there or before it, and a dash one that wasn't obtained.", "points": ["-1.60 | -2.85 | (2.843) | –", "-1.27 | -2.27 | (1.459) | –", "-0.71 | -1.26 | 0.542 | (1.617)", "-0.33 | -0.59 | 0.132 | (1.317)", "0.00 | 0.00 | 0.000 | 0.938", "0.25 | 0.45 | 0.080 | 0.603", "0.50 | 0.89 | 0.325 | 0.296", "0.75 | 1.34 | 0.740 | 0.080", "1.00 | 1.78 | 1.330 | 0.000", "1.34 | 2.39 | 2.410 | 0.167", "1.63 | 2.91 | 3.628 | 0.620", "1.93 | 3.44 | 5.134 | 1.419", "2.23 | 3.98 | 6.940 | 2.621"]}, "host_crystal": {"primitive_cell_Å": ["3.1071 0.0000 0.0000", "-1.5536 2.6908 0.0000", "0.0000 0.0000 4.9789"], "supercell_matrix": [[-4, 0, 0], [1, -2, 2], [2, 5, 0]], "nearest_image_Å": 12.4, "means_over_directions_in_r²SCAN": {"optical_permittivity": 4.24, "static_permittivity": 8.23, "mean_longitudinal_optical_phonon_meV": 113}, "masses_of_one_band_and_valley_in_HSE06": {"electron": {"density_of_states": 0.3, "harmonic_mean": 0.3}, "hole": {"density_of_states": 1.6, "harmonic_mean": 0.64}}}, "notes_on_the_results": {"notes_with_values_in_HSE06_unless_they_name_another_method": ["Si_Al–Si_Al(+1) is never the lowest charge (a negative U), by at least 0.25 eV: +2 and 0 are equal at 4.82 eV from the valence band's edge.", "This Si_Al–Si_Al(0) lies 0.34 eV above the lowest that was found at that charge, and so is metastable. The level between the two charges' lowest states is at 4.56 eV from the valence band's edge.", "In the search for starts this pair at +1 lay above its separated parts at every Fermi level, so there it isn't bound, and would last only while they can't move."]}, "run_times": ["HSE06 relaxation and search for lower electronic states in our DFT code, 4 runs (160 atoms): 15 to 32 s each on one H100.", "HSE06 in our DFT code: both charges' relaxations, the points of both curves, and the searches for lower electronic states (160 atoms): 120 s on one H100.", "HSE06 relaxation of the perfect supercell, and band edges in the primitive cell, in our DFT code (160 atoms): 16 s on one H200.", "HSE06 electron–phonon couplings with the band edges in our DFT code (160 atoms): 90 s on one H100.", "DD-r²SCAN in our DFT code: both charges' relaxations, the points of both curves, and the searches for lower electronic states (160 atoms): 140 s on one H100.", "DD-r²SCAN relaxation of the perfect supercell, and band edges in the primitive cell, in our DFT code (160 atoms): 17 s on one H200.", "HISS in our DFT code: both charges' relaxations, the points of both curves, and the searches for lower electronic states (160 atoms): 145 s on one H100.", "HISS relaxation of the perfect supercell, and band edges in the primitive cell, in our DFT code (160 atoms): 34 s on one H200.", "r²SCAN in our DFT code: both charges' relaxations, the points of both curves, and the searches for lower electronic states (160 atoms): 526 s on 32 vCPUs (AMD EPYC 9755).", "r²SCAN relaxation of the perfect supercell, and band edges in the primitive cell, in our DFT code (160 atoms): 12 s on one H200."]}